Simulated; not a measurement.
{"formula": "ZnGa2O4", "space_group": "Fd-3m", "property": "relaxed structure and ground state", "method": {"name": "r²SCAN", "program": "dft", "in_general": "The crystal is relaxed with density functional theory in a plane-wave PAW code, using r²SCAN, a meta-GGA functional, with spin. DFT starts from a learned potential's guess (PET-MAD or PET-OMat) where that lies near the starting structure, and from the starting structure too where the guess goes far. A few collinear magnetic orders are tried wherever a moment survives, and the relaxation keeps the starting symmetry unless such an order lowers it. All this is at 0 K, for perfectly ordered crystals, without zero-point energy, spin–orbit coupling, a Hubbard U or long-range dispersion forces."}, "structure": {"origin_choice": 2, "cell": {"a": 8.328}, "sites": [["Zn", "8a", 0.125, 0.125, 0.125], ["Ga", "16d", 0.5, 0.5, 0.5], ["O", "32e", 0.2616, 0.2616, 0.2616]], "relaxed_in": "r²SCAN", "starting_structure": "a calculated one from the Materials Project", "before_relaxation": {"space_group": "Fd-3m", "origin_choice": 2, "cell": {"a": 8.342}, "sites": [["Zn", "8a", 0.125, 0.125, 0.125], ["Ga", "16d", 0.5, 0.5, 0.5], ["O", "32e", 0.2615, 0.2615, 0.2615]]}}, "values": {"volume_Å3_per_atom": 10.31, "density_g_per_cm3": 6.18, "formation_energy_eV_per_atom": -2.012, "cohesive_energy_eV_per_atom": 4.66, "band_gap_eV": 3.24, "least_direct_gap_eV": 3.42, "magnetic_order": "none"}, "notes_on_the_results": {"notes": ["Relaxed ZnGa₂O₄: space group Fd-3m, 14 atoms in the primitive cell, 10.31 Å³ per atom, 6.18 g/cm³", "Neighbours: Zn has 4 O at 1.97 Å [ZnO₄ tetrahedron]. Ga has 6 O at 1.99 Å [GaO₆ octahedron, angles 84 to 96°]. O has 1 Zn at 1.97 Å and 3 Ga at 1.99 Å. The shortest Ga–Ga distance is 2.94 Å, Zn–Ga 3.45 Å and Zn–Zn 3.61 Å.", "Formation energy: −2.012 eV per atom, from hcp Zn (space group P6_3/mmc), α-Ga (space group Cmce) and O₂ molecules.", "Magnetism: no moments survive from a start with parallel spins.", "Band gap (r²SCAN): 3.24 eV, indirect, from a point near k = (0.56, 0.56, 0) to Γ. The least direct gap is 3.42 eV, at Γ. Here k is in the reciprocal axes of the conventional cell."]}, "run_times": {"this_calculation": ["r²SCAN single point, 2 runs (14 atoms): 5 s (7×7×7 k-mesh) and 11 s (4×4×4 k-mesh, spin-polarised) on 4 vCPUs (Intel Xeon).", "r²SCAN relaxation (14 atoms, 4×4×4 k-mesh, 4 steps): 6 s on 4 vCPUs (AMD EPYC).", "r²SCAN single point with band energies, 2 runs (14 atoms, 4×4×4 k-mesh): 5 s (bands at 33 k-points) and 5 s (bands at 9 k-points) on 4 vCPUs (Intel Xeon).", "Together these used 2.1 vCPU-minutes."]}}